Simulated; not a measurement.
{"formula": "Sr2Mn2O5", "space_group": "Ima2", "property": "orbital make-up of the electronic states", "method": {"name": "r²SCAN+U (U = 1.7 eV on Mn), with Löwdin's projections of the states", "program": "our DFT code", "known_error": "In our tests on eleven compounds of Cr to Ni, VASP's U, which acts on other orbitals than our DFT code's, gave the d states 1 to 9 points more of the valence edge, in one made the lowest empty state another band's, and moved the d states' centre up by up to 0.4 eV and the anion's p down by up to 0.6 in the five where those were compared, while another choice of orbitals often changes a share by 10 to 60% of itself."}, "notes": ["Our DFT code projects the states on free atoms' orbitals, made orthogonal by Löwdin's method, and our own script averages over energy, so counts and shares are approximate.", "A shell's centre is the mean energy of the middle 80% of its filled states, over all its element's atoms, and its marks are the means around their 10% and 90% points. Its count includes its share of the bonds, so a formally empty shell has one too.", "What a shell has below the lowest energy that is counted, as in the 2s bands of N, O and F, is left out, so its count can be short.", "Energies are from the valence-band top, and states are counted down to −12 eV. A shell may have gaps between its marks, so its centre is a mean and needn't be a level. Weight in a distant band can pull a mark far out, and the centre too.", "The U lowers the filled states of the shell that it acts on and raises the empty ones, so these figures depend on its size.", "The shares of the highest filled and the lowest empty state are means over any states that are degenerate with them. Those within 0.3 eV can differ, since a flatter band nearby can outweigh that state.", "The rest of the states lies in shells that aren't named, such as most elements' outer s, or in no orbital, as between the atoms. Most metals' empty p shells aren't projected on, so their neighbours' counts and shares take in part of that weight.", "The empty d shell of Sr is projected on for the shares, and not for the counts.", "The d shell of Sr is wide enough to take in part of the neighbours' states, so its weight in the filled states can be too high.", "The remaining notes are on the crystal's structure and ground state.", "In our tests on oxides, the gap in r²SCAN with a U missed measured ones by 0.5 eV on average, and was about as often too wide as too narrow.", "r²SCAN+U can choose the wrong magnetic order, or give one to a crystal that really has none."], "caution": "The crystal's structure or ground state is in some doubt; see the notes after the results.", "values": {"filled_shells": {"Mn 3d": {"electrons_per_atom": 5.0, "centre_eV": -3.72, "lower_mark_eV": -5.6, "upper_mark_eV": -1.0}, "O 2p": {"electrons_per_atom": 5.2, "centre_eV": -2.95, "lower_mark_eV": -5.2, "upper_mark_eV": -1.2}}, "shares_within_0.3_eV_of_the_valence_band_top_percent": {"O 2p": 58, "Mn 3d": 37, "Sr 4d": 1, "the rest": 4}, "shares_within_0.3_eV_of_the_conduction_band_bottom_percent": {"Mn 3d": 51, "O 2p": 33, "Sr 4d": 3, "the rest": 14}, "shares_of_the_highest_filled_state_percent": {"O 2p": 64, "Mn 3d": 33, "Sr 4d": 1, "the rest": 3}, "shares_of_the_lowest_empty_state_percent": {"Mn 3d": 41, "O 2p": 38, "Sr 4d": 3, "the rest": 18}, "other_spins_edge_below_the_valence_band_top_eV": 0.72, "other_spins_edge_above_the_conduction_band_bottom_eV": 0.13, "top_and_bottom_have_opposite_spins": false}, "structure": {"cell": {"a": 16.748, "b": 5.357, "c": 5.366}, "sites": [["Sr", "8c", 0.1107, 0.0049, 0], ["Mn", "4a", 0, 0, 0.4989], ["Mn", "4b", 0.25, 0.564, 0.9584], ["O", "4b", 0.25, 0.5951, 0.6061], ["O", "8c", 0.0007, 0.7494, 0.748], ["O", "8c", 0.1415, 0.0067, 0.5043]], "relaxed_in": "r²SCAN+U (U = 1.7 eV on Mn)", "starting_structure": "a calculated one from the Materials Project"}, "ground_state": {"method": "r²SCAN+U", "program": "our DFT code", "energy_above_hull_meV_per_atom": 50, "magnetic_order": "ferrimagnetic"}, "notes_on_the_results": {"notes": ["The remaining notes are on the crystal's structure and ground state.", "The crystal lies 50 meV per atom above another structure of this formula, a measured one (COD 1001352) in space group Pbam.", "In its magnetic order, a distortion shifts atoms by up to 0.03 Å, which is averaged out in the structure that is given.", "The electrons with a U may settle in several states, and this is the lowest that a search found in this cell."]}, "run_times": {"this_property": ["Our DFT code, r²SCAN+U single point with density of states, 2 runs (18 atoms, 6×6×6 k-mesh, 11×11×11 k-mesh for the density of states, spin-polarised): 4.2 to 4.8 min each on 16 vCPUs (AMD EPYC).", "Of these, the runs added for the analysis of the shells (methods run: r²SCAN+U) used 67 vCPU-minutes.", "Of these, the runs added for the analysis of the band edges (methods run: r²SCAN+U) used 77 vCPU-minutes.", "A calculation may also rest on runs that weren't added for it."]}}